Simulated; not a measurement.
{"formula": "Fr2CrF5", "space_group": "P4/mmm", "property": "magnetocrystalline anisotropy and orbital moments", "method": {"name": "r²SCAN with spin–orbit coupling, in the projected form, by second variation", "program": "dft", "known_error": "On insulators with first-row d³ or high-spin d⁵ ions in our tests, it missed the measured anisotropy by up to 0.35 meV per magnetic atom. On eight of those in the DFT code, second variation missed by up to 0.13 meV, which was half of that crystal's measured value, and gave the wrong sign for one with a tiny anisotropy. r²SCAN has no unique form for spins that can tilt. On 60 random magnets with small cells, in the DFT code but with older PAW data and coarser k-meshes, the spin–orbit part in its multicollinear form, which we trust less, differed from the projected form's by a median of 21%, and had the other sign for 6. In the projected form, second variation came within 10% of self-consistent runs for 56 of the 58 of those that had both."}, "notes": ["Spin–orbit coupling is added to the collinear state by second variation. In r²SCAN the spin moments within atomic spheres are Cr ±2.38 μB. This calculation leaves out the U, so its moments and gap differ from the ground state's. Without spin–orbit coupling, and on a rough k-mesh, the gap is about 2.7 eV.", "With so heavy an element, second variation can be a third off a self-consistent result.", "The anisotropy is for 0 K, and includes the dipolar energy. We haven't tested the orbital moments against measurements.", "The remaining notes are on the crystal's structure and ground state.", "Nearly all the compounds of Fr from which the hull is built are copies of like elements' compounds, so a missing competing phase is likelier than usual.", "In our tests on five chlorides and bromides, the gap in r²SCAN with a U was up to 1.5 eV too narrow. We have tested no fluoride, whose gap may be several eV too narrow.", "r²SCAN+U can choose the wrong magnetic order, or give one to a crystal that really has none."], "caution": "Some of these results are doubtful; see the notes after them.", "values": {"anisotropy_constant_MJ_per_m3": -0.03, "anisotropy_energy_meV_per_magnetic_atom": -0.034, "easy_plane_at_right_angles_to": "c", "direction_is_clear_of_the_known_error": false, "orbital_moments_μB": {"spins along c": {"Cr": -0.023}, "spins along a": {"Cr": -0.027}}}, "structure": {"cell": {"a": 6.78, "c": 3.983}, "sites": [["Fr", "2e", 0, 0.5, 0.5], ["Cr", "1a", 0, 0, 0], ["F", "1b", 0, 0, 0.5], ["F", "4j", 0.1984, 0.1984, 0]], "relaxed_in": "r²SCAN+U (U = 1 eV on Cr)", "starting_structure": "a guess, made by putting other elements into another crystal's structure, with its cell estimated from like compounds, by learned potentials and a fit to DFT's volumes"}, "ground_state": {"method": "r²SCAN+U", "program": "dft", "energy_above_hull_meV_per_atom": 0, "magnetic_order": "antiferromagnetic"}, "notes_on_the_results": {"notes": ["In the calculated order, spins are opposed in all of the Cr–Cr pairs at 3.98 Å. The real crystal's pattern can be another.", "The spins come out lying in the plane at right angles to c. Along c they cost 0.0337 meV per magnetic atom more, so K = −0.0295 MJ/m³. K is less than semilocal functionals usually miss by in an insulator, so which direction is easier isn't settled.", "In meV per magnetic atom, the energy along a less that along c is made of −0.0119 from spin–orbit coupling in second variation and −0.0218 from the dipolar fields between the atoms (without a sample's shape). Half the change in each element's spin–orbit energy is Fr −0.0025, Cr −0.0154, F +0.0054. That splits what two elements cause together equally between them, and would add up to the first part if second order were exact.", "Orbital moments are means over a site's atoms, projected on orthogonalised (Löwdin) atomic orbitals, in second variation, and positive where parallel to the atom's spin.", "The dipolar part is summed over the spin density of the run without spin–orbit coupling. It leaves out each atom's field on itself, taking an atom to be all the points that lie nearest to it. With touching spheres as the atoms, it would be −0.0183 meV per magnetic atom, in place of −0.0218.", "In its projected form, r²SCAN sees the spin density only along the direction that is being tested, so a tilt of the spins away from that direction has no exchange field.", "The finest k-mesh has 216 points, with a smearing of 0.05 eV. The directions are compared by their free energies at that smearing. The PAW data and the cutoff, of 627 eV, are the defaults of the DFT code."]}, "run_times": {"this_property": ["r²SCAN single point (16 atoms, 3×3×3 k-mesh, spin-polarised): 15 s on 4 vCPUs (Intel Xeon).", "NumPy and SciPy, dipolar sum over the spin density: 14 s on 4 vCPUs (Intel Xeon).", "r²SCAN single point with force-theorem magnetic anisotropy, continued from the converged state (16 atoms, 3×3×3 k-mesh, 6×6×6 k-mesh for the non-self-consistent bands, spin-polarised): 1.7 min on 4 vCPUs (Intel Xeon).", "Together these used 8.9 vCPU-minutes."]}}